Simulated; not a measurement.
{"material": "amorphous Zr₀.₆Zn₀.₄O₁.₆ on 4H-SiC", "family": "amorphous insulators on GaN and silicon carbide", "design": {"channel": "4H-SiC", "host": "Zr", "guest": "Zn", "share": 0.4, "nitrogen": 0}, "what": "one cell of amorphous Zr₀.₆Zn₀.₄O₁.₆", "formula": "Zn17Zr25O67", "method": "Quenched from the melt with the learned potential PET-MAD, which also gave the vibrations, and relaxed with its cell in r²SCAN (our DFT code). The gap with vibrations is from one snapshot, so its difference from the gap at rest is noisy. A gap is at Γ. It passes over one filled level for every 20 anions, and up to as many empty ones that are spread over fewer than ten atoms. The optical permittivity is from r²SCAN in VASP.", "check_against_measurements": {"summary": "Barriers for holes were compared with 18 photoemission values from three groups, mostly of simple oxides on GaN. A change of insulator within one group's values was 0.63 eV off, against 1.03 eV for predicting no change, but among the metal oxides alone it was hardly better than predicting no change. Barriers for electrons failed the same check (1.6 eV off, no better than no change), and oxynitrides, the interface's own dipole and the other properties are unchecked.", "properties": {"barrier for holes": {"bar": "missed, with an error in a change of 0.63 eV, where 0.5 was allowed and predicting no change gives 1.03", "least_change_taken_as_resolved": "0.65 eV"}}, "failed": {"barrier for electrons": "an error in a change of 1.63 eV, against a bar of 0.50 and 1.60 for predicting no change"}}, "known_limit": "Against 12 measured cases on GaN and SiC, ten of this method's conduction edges were within about 0.8 eV, as often high as low. MgO's was about 3 eV too low, and that of an oxide of Al and Ti 1.5 eV too high. So a change in the barrier for electrons between insulators was no better than predicting none.", "caveats": ["By our own rule, a cell is partly crystallised if its cations' strongest Bragg peak is over half a perfect crystal's. Glassy ones have 0.15 to 0.4 of it, and some lie between.", "The hybrid's gaps of these glasses can miss those of real films by about 2 eV either way. Silica's is 9.9 eV against a measured 8.9 (Afanas'ev and Stesmans, 2000), and MgO's barriers on GaN are 2.3 eV for holes and 0.1 for electrons, against a measured 1.2 and 2.8 (Supardan and colleagues, 2019)."], "quench_ps": 14.7, "partly_crystallised": false, "density_g_cm3": 5.333, "optical_permittivity_zz": 4.269, "gap_ev": {"r2scan": 3.852, "hse06": 5.034, "dielectric_dependent_pbe0": 5.628, "dielectric_dependent_pbe0_with_vibrations": 5.321}, "cations": {"Zn": {"anions_around": 4.176, "median_bond_angstrom": 2.005}, "Zr": {"anions_around": 6.24, "median_bond_angstrom": 2.116}}, "largest_force_left_ev_angstrom": 0.04, "structure_from_learned_potential": {"lattice_angstrom": [[11.083, 0.0, 0.0], [0.0, 11.083, 0.0], [0.0, 0.0, 11.083]], "sites_fractional": [["Zn", 0.7186, 0.7907, 0.6189], ["O", 0.6928, 0.0421, 0.4995], ["Zr", 0.6607, 0.0876, 0.6919], ["O", 0.2243, 0.4457, 0.2671], ["O", 0.5093, 0.5003, 0.7973], ["O", 0.0097, 0.8019, 0.6989], ["O", 0.7442, 0.4848, 0.1083], ["O", 0.2604, 0.7121, 0.1204], ["O", 0.4445, 0.5599, 0.5217], ["Zn", 0.1893, 0.8026, 0.7663], ["O", 0.4384, 0.8433, 0.4486], ["O", 0.4544, 0.6375, 0.3022], ["O", 0.8192, 0.6414, 0.6042], ["O", 0.6236, 0.0531, 0.1041], ["Zn", 0.3599, 0.9249, 0.5838], ["Zr", 0.1153, 0.6019, 0.2093], ["O", 0.2097, 0.6967, 0.3573], ["O", 0.5148, 0.6069, 0.0318], ["Zr", 0.7079, 0.1778, 0.9882], ["Zn", 0.544, 0.6963, 0.4815], ["Zr", 0.8064, 0.1661, 0.4454], ["O", 0.5572, 0.2515, 0.7077], ["O", 0.3416, 0.3972, 0.6777], ["O", 0.3551, 0.19, 0.1788], ["O", 0.9633, 0.6895, 0.1759], ["O", 0.3237, 0.1856, 0.8416], ["O", 0.0219, 0.5688, 0.3838], ["Zn", 0.8491, 0.6226, 0.0463], ["O", 0.9108, 0.3515, 0.4311], ["Zr", 0.4135, 0.0314, 0.8308], ["O", 0.148, 0.2129, 0.3467], ["O", 0.7947, 0.932, 0.703], ["O", 0.6429, 0.4444, 0.5912], ["O", 0.383, 0.415, 0.9982], ["Zr", 0.5686, 0.4294, 0.074], ["Zr", 0.8456, 0.728, 0.3224], ["Zr", 0.8125, 0.3627, 0.2336], ["O", 0.8677, 0.7444, 0.9013], ["O", 0.6274, 0.8261, 0.938], ["O", 0.8652, 0.421, 0.6975], ["O", 0.5991, 0.0752, 0.869], ["Zr", 0.3731, 0.4806, 0.3719], ["O", 0.7009, 0.31, 0.3812], ["Zn", 0.1862, 0.1285, 0.197], ["Zr", 0.9219, 0.0557, 0.1494], ["O", 0.8344, 0.9195, 0.2298], ["O", 0.8819, 0.176, 0.2788], ["O", 0.29, 0.9389, 0.7428], ["O", 0.2508, 0.7168, 0.6192], ["Zr", 0.4452, 0.0331, 0.1553], ["Zn", 0.9302, 0.9139, 0.5763], ["O", 0.4163, 0.3082, 0.4311], ["Zr", 0.088, 0.3789, 0.3959], ["Zr", 0.1626, 0.4192, 0.6893], ["Zn", 0.1177, 0.1168, 0.4991], ["O", 0.0666, 0.3228, 0.824], ["O", 0.9412, 0.5137, 0.9299], ["Zr", 0.3167, 0.5895, 0.9778], ["Zr", 0.0988, 0.6755, 0.5156], ["O", 0.2924, 0.95, 0.2284], ["Zn", 0.3531, 0.1456, 0.4043], ["O", 0.1083, 0.8475, 0.9178], ["O", 0.5613, 0.7194, 0.6754], ["Zr", 0.6974, 0.8863, 0.0868], ["Zr", 0.9438, 0.223, 0.7086], ["O", 0.8332, 0.9978, 0.9934], ["O", 0.0834, 0.2859, 0.5854], ["O", 0.9692, 0.7997, 0.4481], ["Zr", 0.02, 0.3751, 0.0164], ["Zn", 0.5867, 0.9416, 0.4043], ["O", 0.4808, 0.4135, 0.2315], ["O", 0.7316, 0.7204, 0.1628], ["Zn", 0.5506, 0.2566, 0.3027], ["O", 0.6895, 0.7881, 0.433], ["O", 0.5067, 0.0044, 0.662], ["O", 0.1558, 0.5116, 0.0495], ["Zr", 0.5839, 0.6754, 0.8546], ["Zn", 0.1563, 0.1653, 0.8856], ["Zr", 0.9025, 0.6067, 0.7718], ["Zn", 0.4895, 0.3478, 0.5804], ["Zn", 0.2106, 0.8881, 0.0537], ["Zn", 0.285, 0.341, 0.1226], ["O", 0.6605, 0.2751, 0.1496], ["O", 0.6072, 0.3229, 0.9292], ["O", 0.7797, 0.5554, 0.349], ["Zr", 0.7971, 0.4774, 0.5144], ["Zn", 0.4208, 0.3337, 0.8339], ["O", 0.7265, 0.5594, 0.8329], ["O", 0.0497, 0.5618, 0.6563], ["Zr", 0.3495, 0.7945, 0.2948], ["O", 0.7922, 0.22, 0.8263], ["O", 0.3927, 0.7062, 0.8516], ["O", 0.0865, 0.007, 0.1219], ["O", 0.7782, 0.2293, 0.6132], ["Zn", 0.5688, 0.6772, 0.1844], ["O", 0.2624, 0.0361, 0.4927], ["O", 0.8805, 0.2446, 0.0597], ["O", 0.9921, 0.419, 0.1999], ["O", 0.9549, 0.0866, 0.5466], ["Zr", 0.9484, 0.9006, 0.8503], ["O", 0.3642, 0.9734, 0.9975], ["O", 0.5062, 0.0842, 0.3315], ["Zr", 0.6877, 0.3845, 0.7622], ["Zr", 0.3822, 0.5949, 0.6925], ["O", 0.1483, 0.2448, 0.0479], ["O", 0.0168, 0.0812, 0.8063], ["O", 0.2074, 0.4784, 0.5008], ["O", 0.5228, 0.858, 0.1971], ["O", 0.2373, 0.5459, 0.8154]]}, "structure_after_r2scan": {"lattice_angstrom": [[11.201, 0.462, 0.448], [0.462, 11.254, -0.252], [0.448, -0.252, 11.071]], "sites_fractional": [["Zn", 0.7194, 0.8028, 0.6279], ["O", 0.7231, 0.0706, 0.4893], ["Zr", 0.6779, 0.1009, 0.681], ["O", 0.2015, 0.4555, 0.2902], ["O", 0.5129, 0.5058, 0.771], ["O", 0.0338, 0.835, 0.6569], ["O", 0.7057, 0.4745, 0.1359], ["O", 0.2405, 0.7156, 0.1294], ["O", 0.4555, 0.5472, 0.5174], ["Zn", 0.2288, 0.797, 0.777], ["O", 0.4096, 0.8375, 0.4649], ["O", 0.4429, 0.6291, 0.3001], ["O", 0.8389, 0.6589, 0.6257], ["O", 0.6214, 0.0189, 0.0763], ["Zn", 0.3706, 0.968, 0.5853], ["Zr", 0.1141, 0.6176, 0.2396], ["O", 0.1956, 0.6995, 0.381], ["O", 0.4972, 0.5983, 0.0232], ["Zr", 0.701, 0.1544, 0.9739], ["Zn", 0.5289, 0.7094, 0.5014], ["Zr", 0.8328, 0.1955, 0.4506], ["O", 0.5664, 0.2713, 0.6827], ["O", 0.333, 0.3807, 0.681], ["O", 0.358, 0.1712, 0.1922], ["O", 0.9545, 0.6779, 0.2007], ["O", 0.3416, 0.1557, 0.8506], ["O", 0.011, 0.565, 0.4223], ["Zn", 0.8411, 0.58, 0.1147], ["O", 0.9094, 0.3651, 0.4332], ["Zr", 0.4382, 0.9973, 0.8446], ["O", 0.1504, 0.2167, 0.3541], ["O", 0.7979, 0.9399, 0.6894], ["O", 0.6831, 0.4654, 0.5741], ["O", 0.3889, 0.3959, 0.9672], ["Zr", 0.5556, 0.4214, 0.0601], ["Zr", 0.8177, 0.7793, 0.3157], ["Zr", 0.7959, 0.3253, 0.2038], ["O", 0.858, 0.7729, 0.8846], ["O", 0.5934, 0.8369, 0.9157], ["O", 0.8703, 0.408, 0.7538], ["O", 0.5897, 0.0904, 0.8532], ["Zr", 0.3648, 0.4851, 0.3662], ["O", 0.698, 0.2966, 0.3671], ["Zn", 0.1849, 0.1217, 0.1999], ["Zr", 0.9221, 0.0476, 0.1319], ["O", 0.8252, 0.9179, 0.1964], ["O", 0.8978, 0.1644, 0.274], ["O", 0.3246, 0.924, 0.7451], ["O", 0.2426, 0.6912, 0.6344], ["Zr", 0.4494, 0.0015, 0.1635], ["Zn", 0.9241, 0.9327, 0.5519], ["O", 0.4405, 0.3206, 0.412], ["Zr", 0.0918, 0.3831, 0.4226], ["Zr", 0.1542, 0.4167, 0.7059], ["Zn", 0.1301, 0.1226, 0.508], ["O", 0.0737, 0.3144, 0.8392], ["O", 0.9374, 0.5295, 0.9606], ["Zr", 0.3103, 0.5745, 0.9831], ["Zr", 0.0876, 0.6797, 0.5497], ["O", 0.283, 0.959, 0.2603], ["Zn", 0.3484, 0.1719, 0.3837], ["O", 0.1067, 0.848, 0.9053], ["O", 0.5682, 0.73, 0.6732], ["Zr", 0.7301, 0.86, 0.022], ["Zr", 0.946, 0.227, 0.7262], ["O", 0.8448, 0.9931, 0.9719], ["O", 0.0751, 0.2981, 0.5954], ["O", 0.9427, 0.8097, 0.4277], ["Zr", 0.0508, 0.3942, 0.0209], ["Zn", 0.5864, 0.9743, 0.4525], ["O", 0.4265, 0.4142, 0.1954], ["O", 0.722, 0.7237, 0.135], ["Zn", 0.5629, 0.2221, 0.2961], ["O", 0.6712, 0.816, 0.4493], ["O", 0.5351, 0.0047, 0.6423], ["O", 0.1608, 0.5117, 0.076], ["Zr", 0.555, 0.6786, 0.8429], ["Zn", 0.1713, 0.1541, 0.888], ["Zr", 0.884, 0.5982, 0.8057], ["Zn", 0.5521, 0.3662, 0.5295], ["Zn", 0.2082, 0.8741, 0.0492], ["Zn", 0.3137, 0.3108, 0.105], ["O", 0.6318, 0.2583, 0.1352], ["O", 0.6384, 0.3252, 0.9141], ["O", 0.7664, 0.6085, 0.3515], ["Zr", 0.8253, 0.534, 0.4893], ["Zn", 0.4217, 0.2959, 0.8026], ["O", 0.709, 0.5704, 0.8426], ["O", 0.0412, 0.5671, 0.6906], ["Zr", 0.3369, 0.7983, 0.3131], ["O", 0.8039, 0.1561, 0.8128], ["O", 0.3654, 0.6906, 0.8494], ["O", 0.0936, 0.008, 0.1155], ["O", 0.788, 0.2512, 0.6258], ["Zn", 0.5637, 0.6697, 0.1741], ["O", 0.2898, 0.1014, 0.5254], ["O", 0.8583, 0.2126, 0.0566], ["O", 0.9473, 0.4121, 0.1761], ["O", 0.9686, 0.098, 0.5499], ["Zr", 0.9681, 0.9149, 0.8211], ["O", 0.3594, 0.9576, 0.0083], ["O", 0.5118, 0.0663, 0.3323], ["Zr", 0.6857, 0.3998, 0.7443], ["Zr", 0.3665, 0.5582, 0.6853], ["O", 0.1605, 0.245, 0.0561], ["O", 0.0412, 0.0814, 0.8068], ["O", 0.2092, 0.4794, 0.5228], ["O", 0.4882, 0.8327, 0.2017], ["O", 0.2227, 0.5289, 0.8367]]}, "run_times": ["r²SCAN and HSE06 on the channel's crystal in our DFT code (8 atoms): 8 s on 16 vCPUs (Intel Xeon).", "melt, quench and vibrations of the glass with PET-MAD, 6 runs (109 atoms): 2,096 to 2,521 s each on 4 vCPUs (AMD EPYC).", "r²SCAN relaxation of the glass in our DFT code, 6 runs (109 atoms): 171 to 1,187 s each on 16 vCPUs (AMD EPYC, Intel Xeon).", "levels of the glass in our DFT code, once with HSE06 and twice with dielectric-dependent PBE0, 6 runs (109 atoms): 314 to 492 s each on 16 vCPUs (AMD EPYC, Intel Xeon).", "melt and quench of the insulator on the channel with PET-MAD, 10 runs (284 atoms): 962 to 2,469 s each on 16 vCPUs (AMD EPYC).", "r²SCAN relaxation of the stack in our DFT code, 10 runs (380 atoms): 223 to 596 s each on 16 vCPUs (Intel Xeon)."]}